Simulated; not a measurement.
{"formula": "LaNbO3(TeO3)", "space_group": "P-1", "property": "spin–orbit splittings at the band edges", "method": {"name": "r²SCAN with spin–orbit coupling", "program": "dft", "known_error": "In our tests on 11 semiconductors with no atom heavier than tellurium, r²SCAN's split-off energies were typically 5% under the measured ones (in Carrier and Wei, arXiv:cond-mat/0403409), while its gaps are usually too narrow, and its spin splittings have had only one test against measurement (Sakano et al., arXiv:1205.3005)."}, "notes": ["The bands, and so the gap, were made self-consistent with spin–orbit coupling, with no atom moved.", "The crystal has an inversion, which with time reversal keeps every level twofold, so no band's spins are split.", "Coordinates of k are in the reciprocal axes of the conventional cell.", "The remaining notes are on the crystal's structure and ground state.", "In a wide-gap oxide of Ti, V, Nb, Ta, Mo or W, the gap in r²SCAN is typically 0 to 15% below the measured edge of absorption, by our tests."], "values": {"r²SCAN_gap_without_the_coupling_eV": 3.87, "r²SCAN_gap_with_the_coupling_eV": 3.85, "valence_top_at": "zone-boundary point k = (0.5, 0.5, 0.5)", "conduction_bottom_at": "near k = (0.28, 0.05, −0.2)", "valence_spin_splitting_meV": 0, "valence_spin_splitting_coefficient_α_eV_Å": 0, "conduction_spin_splitting_meV": 0, "conduction_spin_splitting_coefficient_α_eV_Å": 0}, "structure": {"cell": {"a": 6.809, "b": 7.438, "c": 10.794, "alpha": 79.73, "beta": 77, "gamma": 89.73}, "sites": [["La", "2i", 0.1712, 0.2157, 0.1546], ["La", "2i", 0.2609, 0.36, 0.4949], ["Nb", "2i", 0.315, 0.0443, 0.8027], ["Nb", "2i", 0.3263, 0.5399, 0.8002], ["Te", "2i", 0.1696, 0.7011, 0.2003], ["Te", "2i", 0.236, 0.87, 0.4977], ["O", "2i", 0.0004, 0.1011, 0.7875], ["O", "2i", 0.0072, 0.4803, 0.8197], ["O", "2i", 0.0319, 0.1786, 0.4043], ["O", "2i", 0.1056, 0.6268, 0.3836], ["O", "2i", 0.2132, 0.7848, 0.8179], ["O", "2i", 0.2494, 0.0662, 0.969], ["O", "2i", 0.318, 0.4457, 0.9642], ["O", "2i", 0.3185, 0.0418, 0.5895], ["O", "2i", 0.3485, 0.6509, 0.5731], ["O", "2i", 0.3564, 0.3148, 0.7193], ["O", "2i", 0.3956, 0.3897, 0.2583], ["O", "2i", 0.4155, 1.002, 0.2194]], "relaxed_in": "r²SCAN", "starting_structure": "a measured one from the Crystallography Open Database"}, "ground_state": {"method": "r²SCAN", "program": "dft", "energy_above_hull_meV_per_atom": 0, "magnetic_order": "none"}, "notes_on_the_results": {"notes": ["Without the coupling, neither edge is a threefold level that lies clear of the other bands, so no split-off energy is given."]}, "run_times": {"this_property": ["r²SCAN+SOC single point with band energies (36 atoms, 24 k-points, with a search for the band edges): 2.2 h on 16 vCPUs (AMD EPYC)."]}}